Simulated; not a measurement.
{"formula": "Ti4GaPN2", "space_group": "P-6m2", "property": "relaxed structure and formation energy", "method": {"name": "r²SCAN", "program": "dft", "known_error": "On compounds other than oxides and halides in our tests, it missed measured formation enthalpies by 0.06 eV per atom and volumes by 1.6% on average. Its competing phases and elements may have used any of our builds. Put on one zero, their energies agreed within 0.13 meV per atom in nine of ten, but about one magnetic run in fifty ended in another state."}, "notes": ["A learned potential took the relaxation's first steps, and DFT finished it. No distortion of lower symmetry was looked for, except any that an order of spins or orbitals brings, so the crystal may be unstable against one.", "The hull is built from a list of measured and predicted phases of these elements, in the same method. Most of those were relaxed by a learned potential and then loosely by DFT, which in a few left the potential's cell as it was.", "In our tests the cohesive energies of 22 transition metals missed by 0.4 eV per atom on average, and a compound carries its elements' errors in proportion.", "The states at the Fermi level are averaged over about 0.1 eV.", "A label such as Ti1 counts that element's sites, in the structure's order.", "Our list of phases has no other structure of this formula, so none was compared."], "values": {"formation_energy_eV_per_atom": -1.436, "energy_above_hull_meV_per_atom": 51, "cohesive_energy_eV_per_atom": 5.75, "band_gap_eV": 0.0, "states_at_fermi_level_per_eV_per_atom": 0.32, "unenhanced_sommerfeld_coefficient_mJ_per_K2_per_mol_of_atoms": 0.75, "density_g_per_cm3": 5.3, "volume_Å3_per_atom": 12.55, "magnetic_order": "none", "dimensions_of_bonding": 3, "is_polar": false, "nearest_neighbours_Å": {"Ti–N": 2.09, "Ti–P": 2.47, "Ti–Ga": 2.78}, "neighbours": {"Ti1": "3 N at 2.13 Å, 3 P at 2.47 Å and 10 Ti (3 at 2.88, 6 at 3.08 and 1 at 3.42 Å) [TiN₃P₃ octahedron, angles 77 to 95°]", "Ti2": "3 N at 2.09 Å, 3 Ga at 2.78 Å and 9 Ti (3 at 2.88 and 6 at 3.08 Å)", "Ga": "6 Ti at 2.78 Å and 6 Ga at 3.08 Å [anticuboctahedron]", "P": "6 Ti at 2.47 Å", "N": "6 Ti (3 at 2.09 and 3 at 2.13 Å)"}, "lowest_mixture_of_other_formulas": [{"formula": "GaTi4N3", "space_group": "P6_3/mmc", "share_of_atoms": 0.5, "formation_energy_eV_per_atom": -1.653, "structure_is_by_analogy": true}, {"formula": "TiP", "space_group": "P6_3/mmc", "share_of_atoms": 0.25, "formation_energy_eV_per_atom": -1.314, "structure_is_from": "the Materials Project"}, {"formula": "Ti2GaN", "space_group": "P6_3/mmc", "share_of_atoms": 0.25, "formation_energy_eV_per_atom": -1.325, "structure_is_from": "the Materials Project"}], "energy_above_that_mixture_meV_per_atom": 51}, "structure": {"cell": {"a": 3.077, "c": 12.246}, "sites": [["Ti", "2g", 0, 0, 0.3602], ["Ti", "2h", "1/3", "2/3", 0.1748], ["Ga", "1a", 0, 0, 0], ["P", "1d", "1/3", "2/3", 0.5], ["N", "2i", "2/3", "1/3", 0.264]], "relaxed_in": "r²SCAN", "before_relaxation": {"source": "a calculated one from the Open Quantum Materials Database", "space_group": "P-6m2", "cell": {"a": 3.078, "c": 12.291}, "sites": [["Ti", "2g", 0, 0, 0.3596], ["Ti", "2h", "1/3", "2/3", 0.1745], ["Ga", "1a", 0, 0, 0], ["P", "1d", "1/3", "2/3", 0.5], ["N", "2i", "2/3", "1/3", 0.2633]]}}, "notes_on_the_results": {"notes": ["Through its 3 P and 3 N, Ti1 shares a face with 1 Ti, edges with 9 Ti, and corners with 9 Ti (Ti–N/P–Ti 138 to 178°). Through its 3 N, Ti2 shares edges with 3 Ti, and corners with 9 Ti (Ti–N–Ti 95 to 178°). That count leaves out Ga.", "The formation energy is relative to ω-Ti (lower in r²SCAN than its usual form), α-Ga, black P (measured enthalpies usually start from red P or else from white P, which lies higher) and N₂ molecules.", "No lower state came from starting with parallel spins."]}, "run_times": {"relaxation_and_ground_state": ["The learned potential PET-MAD, first guess at the structure, which DFT may not use (8 atoms): 9 s on 4 vCPUs (Intel Xeon).", "r²SCAN single point, 5 runs (8 atoms): from 11 s (128 k-points, spin-polarised) to 28 s (1,024 k-points) on 4 vCPUs (Intel Xeon), summing to 92 s.", "r²SCAN relaxation (8 atoms, 432 k-points, 6 steps): 22 s on 4 vCPUs (Intel Xeon).", "r²SCAN relaxation (8 atoms, 1,024 k-points, 4 steps): 15 s on 16 vCPUs (Intel Xeon).", "r²SCAN single point with band energies (8 atoms, 676 k-points, bands at 204 k-points): 26 s on 4 vCPUs (Intel Xeon).", "Together these used 14 vCPU-minutes."]}}